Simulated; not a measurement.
{"material": "amorphous SiO₂/largely crystalline HfO₂ with an oxide layer of 50% Ca and 50% Sn", "family": "dipole layers between amorphous silica and largely crystalline hafnia", "design": {"dopant": "Sn", "codopant": "Ca", "share": 50}, "added_cations_1e14_per_cm2": {"Ca": 3.63, "Sn": 3.63}, "method": "Learned potentials made this structure. NEP89 quenched the two films, and PET-MAD relaxed them, and then, with every mass set to 25 u, melted the middle of the stack at 5000 K, held it at 3200 K for 4.5 ps, cooled it to 1400 K in 9 ps and then to 100 K, and relaxed it. r²SCAN at 500 eV (PAW, Γ point, dipole correction) then relaxed it for up to 12 steps, towards 0.12 eV/Å. Atoms tagged 0 stayed where the potentials put them, and those tagged 2 moved as one body. The undoped stacks' and crystalline oxides' values were calculated beforehand in the DFT code, with the same PAW files. A threshold shift is the vacuum step of a blank, which is the same stack with a layer of HfO₂, less this stack's.", "check_against_measurements": "This method missed its check: for six elements, differences between mean shifts were 0.32 V off, where 0.25 was allowed and predicting no change gives 0.44. That supports a large change's direction, and not its size. The other quantities are unchecked. No measured shift was compared for Ca. No measured shift was compared for Sn.", "limits": "There is no silicon channel, gate metal or fixed charge, and the layer was put at the interface by hand. The potentials have no explicit long-range electrostatics. PET-MAD's energies favour large dipoles more than r²SCAN's do, so it probably exaggerates differences between layers. The slab's free faces can set its gap. The melt's height is fixed by an assumed volume for each oxide, which the added thickness mostly repeats.", "note": "This is one small glass. Its step scatters from glass to glass by 0.6 to 1.2 V, depending on the layer, so only the mean of many is a prediction. A state's shares are as the DFT code divides it among the atoms, and another division would give other shares.", "zero_of_the_shifts": "The blank only adds HfO₂ to HfO₂, which should shift nothing, yet its vacuum step lies 0.26 ± 0.05 V from that of the stack with no layer, for an unknown cause. So the zero of these shifts is unsure by about that much, and those from the blank were mostly more negative than the measured ones.", "threshold_shift_of_all_cells_V": {"mean": -0.522, "standard_error": 0.074, "cells": 123, "mean_from_the_stack_with_no_layer": -0.273}, "r2SCAN": {"vacuum_step_hafnia_less_silica_eV": -0.81, "slab_gap_eV": 2.804, "highest_filled_state_shares": {"O": 0.96, "Si": 0.0, "Hf": 0.03, "Ca": 0.0, "Sn": 0.01}, "lowest_empty_state_shares": {"O": 0.57, "Si": 0.07, "Hf": 0.01, "Ca": 0.01, "Sn": 0.35}, "threshold_shift_V": -0.749, "largest_force_left_eV_per_angstrom": 0.087, "dopants": {"Ca": {"effective_coordination_number": 4.66, "oxygen_bond_angstrom": 2.354, "share_of_its_oxygens_on_Si": 0.45, "share_of_its_oxygens_on_Hf": 0.55}, "Sn": {"effective_coordination_number": 5.14, "oxygen_bond_angstrom": 2.04, "share_of_its_oxygens_on_Si": 0.45, "share_of_its_oxygens_on_Hf": 0.59}}, "Si_O_Si_bridges": 38, "oxygens_on_one_Si": 20, "O_O_bonds": 0}, "structure_from_the_learned_potentials": {"cell_angstrom": [10.5, 10.5, 29.0], "elements": "O O Si O O O O Si Si O O Si O O O Si O O Si Si Si O O Si O O O Si O O Si Si O O O O O Si Si O O O Si Si O O Si O O Si O O O O O O O O O Si O Si Si O O O O Si Si O O Si O Hf O Hf O Hf Hf O O Hf Hf O O O O Hf O O O O O O O Hf O Hf O Hf O Hf O O Hf O O Hf O O O Hf O Hf O O O O O Hf O O O Hf O O O O Hf Hf O Hf Hf Hf O O O Hf O O O O O Hf O O O Ca O Ca Sn O Sn O Sn Sn O O Ca O Ca O O O", "tags": "01110100010100111001001000001100110001001010111011101010000110101111011111221112112122221122211211111212211122222222111112111212122112122221122211111111111111111111", "positions_angstrom": [[2.293, 9.936, 7.185], [7.591, 0.131, 10.279], [5.104, 7.641, 12.103], [2.558, 5.921, 10.404], [10.026, 10.475, 7.39], [9.47, 6.485, 12.088], [7.614, 9.796, 6.081], [3.198, 8.731, 6.59], [0.568, 2.601, 8.658], [4.188, 1.338, 12.878], [9.346, 1.275, 5.293], [6.914, 8.298, 19.175], [1.461, 1.271, 8.666], [9.196, 4.045, 5.424], [10.445, 3.334, 14.312], [6.401, 6.357, 9.801], [0.23, 6.297, 14.969], [6.15, 9.936, 8.237], [1.002, 10.329, 8.084], [9.376, 2.146, 14.69], [3.392, 6.002, 7.466], [3.493, 7.612, 7.743], [6.223, 6.916, 13.036], [0.441, 7.893, 5.79], [5.853, 1.203, 6.275], [0.282, 7.858, 7.432], [1.754, 5.787, 7.533], [6.083, 5.442, 6.732], [7.868, 7.115, 10.022], [5.035, 0.614, 10.536], [0.398, 6.431, 8.242], [9.341, 2.633, 6.214], [6.169, 5.003, 10.575], [3.411, 3.48, 10.927], [2.081, 8.043, 5.518], [0.166, 2.857, 7.116], [4.703, 9.292, 6.108], [2.869, 4.44, 9.77], [6.062, 10.117, 6.62], [10.09, 9.16, 5.209], [7.148, 7.405, 15.455], [6.029, 2.026, 8.736], [6.812, 6.233, 14.386], [9.2, 10.286, 5.985], [0.98, 9.411, 9.442], [1.428, 3.825, 9.247], [1.273, 9.47, 11.031], [9.614, 5.577, 7.646], [10.494, 10.24, 11.71], [4.158, 0.073, 11.83], [9.819, 2.328, 9.694], [6.267, 6.156, 8.175], [4.918, 9.247, 12.371], [4.55, 5.86, 6.265], [2.645, 10.31, 11.323], [10.116, 6.56, 5.278], [7.469, 5.895, 5.959], [5.995, 3.833, 6.736], [8.076, 2.392, 7.193], [6.24, 0.496, 9.451], [3.709, 6.951, 12.579], [9.087, 5.544, 6.07], [9.279, 3.45, 10.778], [3.85, 4.76, 8.436], [1.484, 7.997, 11.692], [1.689, 5.479, 12.907], [5.389, 7.474, 10.513], [2.295, 6.59, 11.858], [6.465, 2.39, 7.218], [10.443, 3.698, 11.852], [0.07, 6.687, 9.773], [9.166, 6.324, 10.532], [6.482, 4.673, 20.142], [8.023, 0.792, 19.683], [4.646, 0.545, 21.782], [8.138, 1.807, 23.361], [3.112, 3.009, 15.162], [9.314, 2.573, 17.481], [9.811, 8.624, 18.428], [6.384, 2.958, 23.79], [9.563, 9.91, 19.983], [4.699, 5.501, 19.494], [9.884, 4.393, 22.258], [0.864, 7.588, 19.068], [4.645, 5.795, 21.776], [9.891, 0.516, 23.735], [1.135, 0.55, 21.777], [4.64, 7.054, 23.358], [5.47, 2.02, 16.516], [5.281, 10.26, 15.256], [9.894, 8.208, 23.788], [8.141, 8.523, 21.974], [4.643, 8.522, 21.969], [6.456, 9.526, 20.154], [6.215, 1.594, 19.425], [4.639, 1.807, 23.361], [4.77, 4.408, 17.759], [2.707, 3.036, 17.28], [0.94, 10.01, 18.133], [6.153, 0.11, 16.947], [5.919, 5.031, 15.04], [1.136, 1.808, 23.359], [7.41, 9.085, 17.837], [1.135, 3.274, 21.968], [1.137, 7.058, 23.354], [2.931, 4.599, 20.147], [2.363, 8.459, 16.511], [1.135, 10.227, 16.035], [6.395, 0.517, 23.732], [4.638, 3.269, 21.966], [2.887, 5.765, 23.72], [9.891, 9.645, 22.261], [8.134, 5.8, 21.777], [2.886, 4.388, 22.255], [8.135, 3.273, 21.97], [1.13, 5.798, 21.774], [2.108, 0.052, 14.338], [3.208, 2.112, 19.054], [9.21, 6.556, 17.668], [9.101, 7.096, 15.815], [8.034, 1.002, 17.597], [2.888, 8.205, 23.786], [2.65, 0.982, 16.689], [4.466, 0.774, 19.682], [10.016, 4.911, 19.945], [6.389, 5.765, 23.734], [8.323, 7.605, 19.672], [6.388, 8.207, 23.791], [6.313, 3.791, 16.571], [6.394, 9.64, 22.263], [8.146, 0.55, 21.779], [1.412, 5.665, 19.356], [8.213, 5.56, 19.428], [6.387, 4.392, 22.26], [7.923, 4.152, 17.829], [9.886, 2.959, 23.788], [2.888, 0.516, 23.728], [8.14, 7.055, 23.362], [2.887, 2.957, 23.786], [8.196, 2.85, 15.601], [9.365, 2.186, 19.476], [1.14, 8.525, 21.964], [9.885, 5.766, 23.73], [2.891, 9.641, 22.261], [1.958, 5.028, 17.516], [2.933, 9.86, 20.118], [8.844, 4.789, 10.078], [5.604, 3.076, 11.093], [8.338, 5.591, 14.307], [1.04, 1.256, 19.628], [2.65, 8.74, 18.473], [3.282, 6.939, 19.114], [8.864, 0.779, 11.616], [4.63, 9.987, 18.099], [3.775, 1.045, 14.938], [10.168, 5.153, 13.387], [9.939, 8.85, 16.316], [6.008, 6.999, 18.958], [2.154, 3.077, 12.894], [8.842, 1.125, 13.549], [2.321, 6.359, 15.661], [8.021, 2.617, 11.413], [0.799, 2.715, 17.768], [10.165, 1.265, 15.841]]}, "structure_after_r2SCAN": {"cell_angstrom": [10.5, 10.5, 29.0], "elements": "O O Si O O O O Si Si O O Si O O O Si O O Si Si Si O O Si O O O Si O O Si Si O O O O O Si Si O O O Si Si O O Si O O Si O O O O O O O O O Si O Si Si O O O O Si Si O O Si O Hf O Hf O Hf Hf O O Hf Hf O O O O Hf O O O O O O O Hf O Hf O Hf O Hf O O Hf O O Hf O O O Hf O Hf O O O O O Hf O O O Hf O O O O Hf Hf O Hf Hf Hf O O O Hf O O O O O Hf O O O Ca O Ca Sn O Sn O Sn Sn O O Ca O Ca O O O", "tags": "01110100010100111001001000001100110001001010111011101010000110101111011111221112112122221122211211111212211122222222111112111212122112122221122211111111111111111111", "positions_angstrom": [[2.293, 9.936, 7.185], [7.558, 0.125, 10.274], [5.057, 7.67, 12.03], [2.522, 5.941, 10.364], [10.026, 10.475, 7.39], [9.416, 6.504, 12.042], [7.614, 9.796, 6.081], [3.198, 8.731, 6.59], [0.568, 2.601, 8.658], [4.198, 1.382, 12.825], [9.346, 1.275, 5.293], [6.845, 8.337, 19.004], [1.461, 1.271, 8.666], [9.196, 4.045, 5.424], [10.37, 3.351, 14.225], [6.372, 6.381, 9.792], [0.153, 6.318, 14.886], [6.15, 9.936, 8.237], [1.002, 10.329, 8.084], [9.297, 2.17, 14.6], [3.392, 6.002, 7.466], [3.493, 7.612, 7.743], [6.207, 6.967, 12.925], [0.441, 7.893, 5.79], [5.853, 1.203, 6.275], [0.282, 7.858, 7.432], [1.754, 5.787, 7.533], [6.083, 5.442, 6.732], [7.832, 7.148, 9.992], [5.002, 0.635, 10.503], [0.398, 6.431, 8.242], [9.341, 2.633, 6.214], [6.139, 5.04, 10.59], [3.39, 3.506, 10.924], [2.081, 8.043, 5.518], [0.166, 2.857, 7.116], [4.703, 9.292, 6.108], [2.852, 4.453, 9.761], [6.062, 10.117, 6.62], [10.09, 9.16, 5.209], [7.043, 7.415, 15.357], [6.029, 2.026, 8.736], [6.736, 6.248, 14.279], [9.2, 10.286, 5.985], [0.984, 9.398, 9.421], [1.419, 3.832, 9.237], [1.26, 9.494, 11.01], [9.614, 5.577, 7.646], [10.467, 10.262, 11.652], [4.124, 0.107, 11.797], [9.801, 2.338, 9.669], [6.267, 6.156, 8.175], [4.853, 9.263, 12.324], [4.55, 5.86, 6.265], [2.615, 10.358, 11.276], [10.116, 6.56, 5.278], [7.469, 5.895, 5.959], [5.995, 3.833, 6.736], [8.076, 2.392, 7.193], [6.217, 0.501, 9.444], [3.687, 6.946, 12.525], [9.087, 5.544, 6.07], [9.236, 3.48, 10.723], [3.85, 4.76, 8.436], [1.47, 8.026, 11.678], [1.644, 5.511, 12.868], [5.336, 7.508, 10.44], [2.262, 6.607, 11.822], [6.465, 2.39, 7.218], [10.404, 3.748, 11.783], [0.045, 6.698, 9.762], [9.123, 6.34, 10.487], [6.37, 4.714, 19.964], [7.947, 0.868, 19.528], [4.546, 0.594, 21.598], [8.038, 1.855, 23.177], [3.077, 3.085, 15.057], [9.233, 2.655, 17.353], [9.713, 8.701, 18.248], [6.284, 3.006, 23.606], [9.484, 9.982, 19.805], [4.596, 5.553, 19.334], [9.784, 4.441, 22.075], [0.773, 7.646, 18.862], [4.545, 5.843, 21.593], [9.791, 0.565, 23.551], [1.034, 0.599, 21.594], [4.54, 7.103, 23.174], [5.401, 2.042, 16.339], [5.23, 10.287, 15.126], [9.793, 8.256, 23.604], [8.041, 8.571, 21.791], [4.542, 8.57, 21.786], [6.369, 9.571, 19.965], [6.122, 1.613, 19.172], [4.538, 1.855, 23.177], [4.654, 4.433, 17.596], [2.635, 3.12, 17.158], [0.851, 10.067, 17.954], [6.108, 0.13, 16.81], [5.806, 5.056, 14.889], [1.035, 1.856, 23.176], [7.362, 9.097, 17.659], [1.034, 3.323, 21.784], [1.037, 7.106, 23.171], [2.823, 4.65, 19.955], [2.289, 8.528, 16.324], [1.063, 10.284, 15.869], [6.294, 0.565, 23.549], [4.537, 3.317, 21.782], [2.787, 5.814, 23.536], [9.79, 9.693, 22.078], [8.033, 5.849, 21.594], [2.786, 4.436, 22.072], [8.035, 3.322, 21.786], [1.029, 5.846, 21.591], [2.044, 0.217, 14.193], [3.13, 2.155, 18.909], [9.098, 6.613, 17.513], [9.014, 7.152, 15.675], [8.004, 1.023, 17.452], [2.788, 8.253, 23.602], [2.556, 1.053, 16.574], [4.381, 0.805, 19.506], [9.909, 4.97, 19.763], [6.288, 5.814, 23.55], [8.254, 7.663, 19.519], [6.288, 8.255, 23.608], [6.213, 3.822, 16.428], [6.293, 9.689, 22.08], [8.046, 0.598, 21.596], [1.3, 5.72, 19.178], [8.102, 5.623, 19.27], [6.286, 4.44, 22.077], [7.809, 4.206, 17.67], [9.785, 3.007, 23.604], [2.788, 0.564, 23.544], [8.039, 7.103, 23.178], [2.787, 3.005, 23.602], [8.097, 2.877, 15.465], [9.271, 2.265, 19.339], [1.04, 8.573, 21.78], [9.784, 5.815, 23.546], [2.791, 9.689, 22.077], [1.88, 5.11, 17.343], [2.834, 9.906, 19.933], [8.794, 4.811, 10.012], [5.575, 3.097, 11.115], [8.256, 5.604, 14.211], [0.953, 1.309, 19.461], [2.558, 8.792, 18.288], [3.189, 7.003, 18.952], [8.846, 0.813, 11.553], [4.551, 10.018, 17.919], [3.745, 1.112, 14.88], [10.112, 5.169, 13.329], [9.863, 8.906, 16.134], [5.939, 7.035, 18.793], [2.102, 3.071, 12.864], [8.78, 1.119, 13.478], [2.286, 6.406, 15.496], [7.989, 2.646, 11.362], [0.713, 2.83, 17.644], [10.093, 1.311, 15.749]]}, "run_times": ["melt and quench of 2 cells with the learned potential PET-MAD, 64 runs (164 atoms): 2,916 to 5,098 s each on 4 vCPUs (AMD EPYC, Intel Xeon).", "r²SCAN relaxation, 128 runs (164 atoms): 119 to 1,020 s each on 16 vCPUs (AMD EPYC, Intel Xeon).", "HSE06 single point, 2 runs (164 atoms): 821 to 843 s each on 16 vCPUs (Intel Xeon)."]}